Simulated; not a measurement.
{"formula": "VOF2", "space_group": "P2", "property": "electric field gradients and quadrupole couplings", "method": {"name": "r²SCAN+U (U = 1 eV on V)", "program": "dft", "known_error": "In our tests on 74 crystals, none a known magnet or with a U, 83 quadrupole couplings lay typically 10% from the measured ones, but small ones can be far off, and in four salts with nearly degenerate d orbitals Fe's Mössbauer splittings were mostly 1.6 to 3 times too large."}, "notes": ["The gradients are for atoms at rest. Vzz is the tensor's principal value of largest size. A coupling is the size of eQVzz/h, for the isotope's tabulated quadrupole moment Q (Stone, IAEA, INDC(NDS)-0833, 2021). A site's number counts its element's sites in the structure's order.", "The gradients are those of the magnetic state, whose order, uneven filling of the orbitals or slight distortion can give a site a gradient or an asymmetry that the structure's symmetry forbids. Where it makes a site's atoms differ, the largest is given. An NQR line leaves out the hyperfine field of that order, which would split it.", "The remaining notes are on the crystal's structure and ground state.", "In our tests on five chlorides and bromides, the gap in r²SCAN with a U was up to 1.5 eV too narrow. We have tested no fluoride, whose gap may be several eV too narrow.", "r²SCAN+U can choose the wrong magnetic order, or give one to a crystal that really has none.", "A U can give moments to a compound with one d electron that really has none, as it does the metal SrVO₃, and VO₂, whose ions really pair."], "caution": "The crystal's structure or ground state is in some doubt; see the notes after the results.", "structure": {"cell": {"a": 5.338, "b": 5.119, "c": 7.367, "beta": 92.47}, "sites": [["V", "2e", 0.0354, 0, 0.2434], ["V", "2e", 0.4544, 0.5097, 0.743], ["O", "2e", 0.2103, 0.3309, 0.7052], ["O", "2e", 0.218, 0.7592, 0.2028], ["F", "1a", 0, 0.144, 0], ["F", "1b", 0, 0.9374, 0.5], ["F", "1c", 0.5, 0.4352, 0], ["F", "1d", 0.5, 0.6442, 0.5], ["F", "2e", 0.2867, 0.8329, 0.8031], ["F", "2e", 0.2903, 0.256, 0.3081]], "relaxed_in": "r²SCAN+U (U = 1 eV on V)", "starting_structure": "a calculated one from the Materials Project"}, "values": {"sites": {"V1": {"Vzz_1e21_V_per_m2": 2.01, "asymmetry": 0.08, "Vzz_axis": "towards a neighbouring O", "isotope": "51V", "quadrupole_coupling_size_MHz": 2.53, "highest_NQR_line_MHz": 0.541}, "V2": {"Vzz_1e21_V_per_m2": 1.97, "asymmetry": 0.23, "Vzz_axis": "towards a neighbouring O", "isotope": "51V", "quadrupole_coupling_size_MHz": 2.48, "highest_NQR_line_MHz": 0.528}, "O1": {"Vzz_1e21_V_per_m2": -0.88, "asymmetry": 0.36, "isotope": "17O", "quadrupole_coupling_size_MHz": 0.547, "highest_NQR_line_MHz": 0.16}, "O2": {"Vzz_1e21_V_per_m2": -0.89, "asymmetry": 0.16, "isotope": "17O", "quadrupole_coupling_size_MHz": 0.553, "highest_NQR_line_MHz": 0.165}, "F1": {"Vzz_1e21_V_per_m2": 11.0, "asymmetry": 0.36}, "F2": {"Vzz_1e21_V_per_m2": 12.7, "asymmetry": 0.11}, "F3": {"Vzz_1e21_V_per_m2": 12.6, "asymmetry": 0.06}, "F4": {"Vzz_1e21_V_per_m2": 11.2, "asymmetry": 0.24}, "F5": {"Vzz_1e21_V_per_m2": 11.1, "asymmetry": 0.35}, "F6": {"Vzz_1e21_V_per_m2": 12.2, "asymmetry": 0.01}}}, "ground_state": {"method": "r²SCAN+U", "program": "dft", "energy_above_hull_meV_per_atom": 30, "magnetic_order": "antiferromagnetic"}, "notes_on_the_results": {"notes": ["By Löwdin's projections, V1's d orbitals hold 3.10 electrons, and dxy + dx²−y² − (dxz + dyz)/2 − dz² is +0.27, with z along the axis of Vzz; V2's d orbitals hold 3.10 electrons, and dxy + dx²−y² − (dxz + dyz)/2 − dz² is +0.26, with z along the axis of Vzz. These counts move charge from anions to cations, so they compare only between sites with like neighbours, and to about 0.03 electron. A positive imbalance makes Vzz more positive, but uneven p orbitals, which aren't counted, often outweigh it.", "The remaining notes are on the crystal's structure and ground state.", "The crystal lies 30 meV per atom above another structure of this formula, one from our own calculations in space group Cc.", "The electrons with a U may settle in several states, and this is the lowest that a search found in this cell."]}, "run_times": {"this_property": ["r²SCAN+U single point with electric field gradients (32 atoms, 100 k-points, spin-polarised): 56 s on 16 vCPUs (Intel Xeon).", "r²SCAN+U single point (32 atoms, 100 k-points, spin-polarised): 73 s on 16 vCPUs (Intel Xeon).", "Together these used 34 vCPU-minutes."]}}